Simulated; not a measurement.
{"formula": "Rb2VCl5", "space_group": "Fmm2", "property": "refractive index and optical absorption", "method": {"name": "r²SCAN+U+rVV10 by independent particles, moved to HSE06's gap, without excitons, local fields, phonons or spin–orbit coupling", "program": "dft", "known_error": "We have no test on magnets, and in our tests on 54 other crystals with direct gaps over 1.2 eV, it missed the refractive index measured below the gap by 3% on average."}, "notes": ["In a magnet one shift for all transitions is crude, and those within an ion's own shell, which colour many such crystals, are missing.", "The onsets share the error of HSE06's gap. In our tests on 44 magnetic insulators of 3d metals, HSE06 missed the measured gap, mostly an edge of absorption, by 0.7 eV on average, and was usually too wide.", "The remaining notes are on the crystal's structure and ground state.", "In our tests on five chlorides and bromides, the gap in r²SCAN with a U was up to 1.5 eV too narrow.", "r²SCAN+U+rVV10 can choose the wrong magnetic order, or give one to a crystal that really has none."], "caution": "Some of these results are doubtful; see the notes after them.", "values": {"refractive_index_at_long_wavelengths": 1.66, "electronic_permittivity": 2.76, "refractive_index_at_589_nm": 1.69, "refractive_index_at_589_nm_by_polarisation": {"along a": 1.71, "along b": 1.67, "along c": 1.68}, "birefringence_at_long_wavelengths": 0.038, "birefringence_at_589_nm": 0.042, "abbe_number": 31, "onset_of_direct_absorption_at_1_per_μm_eV": 3.49, "onset_above_band_gap_eV": 0.47, "onset_of_direct_absorption_at_10_per_μm_eV": 4.92, "direct_absorption_at_589_nm_per_μm": 0, "efficiency_of_an_ideal_solar_cell_0.5_μm_thick_by_direct_absorption_percent": 0.7}, "structure": {"cell": {"a": 10.192, "b": 10.597, "c": 9.04}, "sites": [["Rb", "8b", 0.25, 0.25, 0], ["V", "4a", 0, 0, 0.2107], ["Cl", "4a", 0, 0, 0.9664], ["Cl", "8c", 0, 0.2268, 0.2378], ["Cl", "8d", 0.2167, 0, 0.2811]], "relaxed_in": "r²SCAN+U+rVV10 (U = 1 eV on V)", "starting_structure": "a calculated one from the Alexandria database"}, "ground_state": {"method": "r²SCAN+U+rVV10", "program": "dft", "energy_above_hull_meV_per_atom": 69, "magnetic_order": "antiferromagnetic"}, "notes_on_the_results": {"notes": ["Every transition is moved up by 1.38 eV, which makes the least direct gap 3.03 eV, as in HSE06. That is also its band gap, to within 0.02 eV.", "The transition across r²SCAN+U+rVV10's least direct gap is forbidden or nearly so: its Kane energy 2|p|²/m is under 0.01 eV. No transition at that point up to 3.0 eV higher has a mean Kane energy of 1 eV.", "Direct absorption that is under 1 per μm, but can still matter in a thick piece, begins at the least direct gap of 3.03 eV.", "Some polarisation reaches 1 per μm at 3.18 eV, but from 3.64 to 4.28 eV none does, and only at 4.72 eV do they all. By axis, it is first reached at 4.29 eV along a, 3.18 eV along b and 4.59 eV along c. In between, the strongest absorption falls back to 0.00 per μm, at 3.82 eV.", "Up to 10 eV, the mean ε₂, smoothed by 0.1 eV, has peaks of 1.0 at 5.0 eV, 2.6 at 7.0 eV, 1.7 at 8.3 eV and 1.7 at 8.8 eV.", "Sunlight (AM1.5G) offers 1.8 mA/cm² above the band gap of 3.02 eV, of which a film 500 nm thick on a mirror, with no reflection at its front, absorbs 0.3. With only the radiative loss of a perfect absorber with that gap, a film's efficiency would be 0.7%.", "A weaker band lies below the main absorption, and the onset at 1 per μm may be either's.", "The remaining notes are on the crystal's structure and ground state.", "The crystal's relaxation moved far from the starting structure."]}, "run_times": {"this_property": ["HSE06 single point with band energies (16 atoms, 16 k-points, bands at 4 k-points, spin-polarised): 66 s on 16 vCPUs (Intel Xeon).", "r²SCAN+U+rVV10 single point with independent-particle optics (16 atoms, 96 k-points, 48-point k-mesh for the optics, 162 bands, k·p interpolation between the k-points, spin-polarised): 57 s on 16 vCPUs (Intel Xeon).", "r²SCAN+U+rVV10 single point with independent-particle optics (16 atoms, 96 k-points, 1 k-point for the optics, 41 empty bands, spin-polarised): 57 s on 16 vCPUs (Intel Xeon).", "Together these used 48 vCPU-minutes."]}}